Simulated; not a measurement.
{"formula": "Mg2B2O5", "space_group": "P2_1/c", "property": "band gap", "method": {"name": "HSE06, without phonons or spin–orbit coupling, but for the values that name the coupling", "program": "dft"}, "notes": ["HSE06's band edges were sought on its k-mesh, at points where the ground state's bands lie at or near their edges, and where its own levels pointed to a narrower gap. So a place that symmetry doesn't fix is usually taken from those bands, and is only rough.", "Coordinates of k are in the reciprocal axes of the conventional cell."], "structure": {"cell": {"a": 9.197, "b": 3.109, "c": 12.393, "beta": 104.95}, "sites": [["Mg", "4e", 0.1025, 0.2557, 0.4372], ["Mg", "4e", 0.352, 0.7316, 0.3549], ["B", "4e", 0.1682, 0.1624, 0.6902], ["B", "4e", 0.3572, 0.6886, 0.091], ["O", "4e", 0.0549, 0.2535, 0.0978], ["O", "4e", 0.178, 0.2328, 0.2978], ["O", "4e", 0.2587, 0.7543, 0.4887], ["O", "4e", 0.2977, -0.072, 0.6814], ["O", "4e", 0.4932, 0.232, 0.3875]], "relaxed_in": "r²SCAN", "starting_structure": "a measured one from the Crystallography Open Database"}, "values": {"band_gap_eV": 7.21, "gap_type": "indirect, but nearly direct", "valence_top_at": "near k = (0.4, 0.15, 0.32)", "conduction_bottom_at": "Γ", "least_direct_gap_eV": 7.24, "least_direct_gap_at": "Γ", "band_gap_with_spin_orbit_eV": 7.21}, "ground_state": {"method": "r²SCAN", "program": "dft", "energy_above_hull_meV_per_atom": 0, "band_gap_eV": 6.07, "magnetic_order": "none"}, "notes_on_the_results": {"notes": ["Spin–orbit coupling doesn't change the gap in r²SCAN on this structure, and so is taken not to change HSE06's."], "on_the_method": {"known_error": "In our tests on 19 crystals other than halides to which it gave over 6 eV, HSE06 missed the measured gap, mostly an edge of absorption, by 0.65 eV on average, and was usually too narrow."}}, "run_times": {"this_property": ["HSE06 single point with band energies (36 atoms, 18 k-points, bands at 7 k-points): 41 s on 16 vCPUs (AMD EPYC).", "r²SCAN+SOC single point with band energies (36 atoms, 30 k-points, with a search for the band edges over many further k-points): 32 s on 16 vCPUs (AMD EPYC).", "Together these used 19 vCPU-minutes.", "Of these, the runs added for a study of the band edges with spin–orbit coupling (methods run: r²SCAN+SOC) used 8.5 vCPU-minutes.", "A calculation may also rest on runs that weren't added for it."]}}